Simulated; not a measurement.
{"formula": "Ba2CaUO6", "space_group": "P2_1/c", "property": "relaxed structure and formation energy", "method": {"name": "r²SCAN", "program": "dft", "known_error": "On compounds of Pa to Cm in our tests, with or without rVV10, it missed over 50 measured formation enthalpies by 0.07 to 0.08 eV per atom and 147 volumes by 2.2% on average."}, "notes": ["A learned potential took the relaxation's first steps, and DFT finished it. No distortion of lower symmetry was looked for, except any that an order of spins or orbitals brings, so the crystal may be unstable against one.", "The values with spin–orbit coupling rest on a further run, with no atom moved. All the others leave it out. With Pa to Cm we haven't tested the coupling's effect on the formation energy against measurement, and it can differ much between functionals and between programs.", "The hull is built from a list of measured and predicted phases of these elements, in the same method. Most of those were relaxed by a learned potential and then loosely by DFT, which in a few left the potential's cell as it was.", "In our tests the cohesive energies of Th to Cm missed by up to 1 eV per atom.", "A label such as O1 counts that element's sites, in the structure's order.", "Through its 9 O, Ba shares faces with 1 Ca and 1 U, edges with 6 Ba, 3 Ca and 3 U, and corners with 6 Ba. Through its 6 O, Ca shares faces with 2 Ba, edges with 6 Ba, and corners with 6 U. Through its 6 O, U shares faces with 2 Ba, edges with 6 Ba, and corners with 6 Ca.", "The formation energy is relative to bcc Ba, fcc Ca, α-U and O₂ molecules.", "Our list of phases has no other structure of this formula, so none was compared.", "Uranium has no stable isotope, so this crystal is radioactive.", "Where empty 5f levels set the gap, that in r²SCAN can be far narrower than a hybrid functional's, and we haven't tested it against measurement.", "With spin–orbit coupling a gap in r²SCAN is usually too narrow, so it needn't be nearer the real one than the gap without."], "structure": {"cell": {"a": 6.17, "b": 6.131, "c": 10.623, "beta": 125.37}, "sites": [["Ba", "4e", 0.2552, 0.0179, 0.7496], ["Ca", "2a", 0, 0, 0], ["U", "2d", 0.5, 0, 0.5], ["O", "4e", 0.1937, 0.012, 0.2649], ["O", "4e", 0.2792, 0.7141, 0.0367], ["O", "4e", 0.3271, 0.2402, 0.0396]], "relaxed_in": "r²SCAN", "before_relaxation": {"source": "a calculated one from the Materials Project", "space_group": "P2_1/c", "cell": {"a": 6.228, "b": 6.191, "c": 10.72, "beta": 125.35}, "sites": [["Ba", "4e", 0.2551, 0.0153, 0.7499], ["Ca", "2a", 0, 0, 0], ["U", "2d", 0.5, 0, 0.5], ["O", "4e", 0.1957, 0.0121, 0.2651], ["O", "4e", 0.281, 0.7163, 0.0357], ["O", "4e", 0.3248, 0.2432, 0.0391]]}}, "values": {"formation_energy_eV_per_atom": -3.394, "energy_above_hull_meV_per_atom": 0, "cohesive_energy_eV_per_atom": 6.26, "band_gap_eV": 2.45, "gap_is_direct": false, "least_direct_gap_eV": 2.47, "density_g_per_cm3": 6.58, "volume_Å3_per_atom": 16.38, "magnetic_order": "none", "formation_energy_with_spin_orbit_eV_per_atom": -3.422, "band_gap_with_spin_orbit_eV": 2.15, "least_direct_gap_with_spin_orbit_eV": 2.15, "dimensions_of_bonding": 3, "is_polar": false, "nearest_neighbours_Å": {"U–O": 2.08, "Ca–O": 2.33, "Ba–O": 2.69}, "neighbours": {"Ba": "9 O at 2.69 to 3.29 Å [3 more O at 3.50 to 3.53 Å]", "Ca": "6 O (4 at 2.33 and 2 at 2.34 Å) [CaO₆ octahedron]", "U": "6 O (2 at 2.08 and 4 at 2.09 Å) [UO₆ octahedron]", "O1": "1 U at 2.09 Å, 1 Ca at 2.34 Å and 3 Ba (1 at 2.69, 1 at 2.92 and 1 at 3.29 Å)", "O2": "1 U at 2.08 Å, 1 Ca at 2.33 Å and 3 Ba (1 at 2.75, 1 at 2.92 and 1 at 3.16 Å)", "O3": "1 U at 2.09 Å, 1 Ca at 2.33 Å and 3 Ba (1 at 2.73, 1 at 2.92 and 1 at 3.16 Å)"}, "shortest_distances_of_other_pairs_Å": {"Ba–Ca": 3.66, "Ba–U": 3.67}, "lowest_mixture_of_other_formulas": [{"formula": "Ba2UO5", "space_group": "C2/c", "share_of_atoms": 0.8, "formation_energy_eV_per_atom": -3.374, "structure_is_from": "Alexandria"}, {"formula": "CaO", "space_group": "Fm-3m", "share_of_atoms": 0.2, "formation_energy_eV_per_atom": -3.219, "structure_is_from": "the Materials Project"}], "energy_above_that_mixture_meV_per_atom": -52}, "measured": ["Measured on Ba2CaUO6 (perovskite type): formation enthalpy -3295.8 kJ/mol (298.15 K, solution calorimetry)."], "notes_on_the_results": {"notes": ["The relaxed crystal is itself among the listed phases, one from the Materials Project, and the Materials Project or the COD lists a sample in its space group.", "No moments survive from a start with parallel spins.", "The band gap is indirect, from Γ to the zone-boundary point k = (0.5, 0, 0). The least direct gap lies at Γ. Here k is in the reciprocal axes of the conventional cell."]}, "run_times": {"relaxation_and_ground_state": ["r²SCAN single point, 3 runs (20 atoms): from 14 s (24 k-points) to 35 s (36 k-points, spin-polarised) on 4 vCPUs, summing to 79 s.", "r²SCAN relaxation (20 atoms, 36 k-points, 7 steps): 19 s on 16 vCPUs (AMD EPYC).", "r²SCAN single point with band energies (20 atoms, 36 k-points, bands at 84 k-points): 8 s on 16 vCPUs (AMD EPYC).", "r²SCAN single point with band energies (20 atoms, 36 k-points, bands at 45 k-points): 23 s on 4 vCPUs (Intel Xeon 6975P-C).", "r²SCAN+SOC single point with band energies, 2 runs (20 atoms, 24 k-points): 36 s (bands at 13 k-points) and 23 min (with a search for the band edges over many further k-points) on 16 vCPUs.", "Together these used 6.6 vCPU-hours."]}}